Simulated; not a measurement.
{"formula": "PtSe2", "space_group": "P-3m1", "property": "the electronic and static permittivities, Born charges and optical vibrations at Γ", "method": {"name": "the dielectric response, starting from the crystal as relaxed in r²SCAN0", "program": "our DFT code", "run_in": "r²SCAN0", "by_quantity": ["birefringence: r²SCAN0, of the electrons alone, at long wavelengths; in size", "refractive index: r²SCAN0, of the electrons alone, at long wavelengths"], "in_general": "Perturbation theory gives the electronic permittivity and, except in most magnets, the Born charges. Where it can't take the ground state's functional, another stands in. Harmonic vibrations give the ions' part. Against measurements, r²SCAN's electronic permittivity was typically 5% off (HSE06's 2%), at worst 31% high or 66% low, and the top frequency 3%. Across 120 crystals, r²SCAN's static permittivity was typically 4% off below 20, and 21% above. Our DFT code gives the electrons' response and force constants. A repeat uses VASP. Our own scripts take slopes where runs give only forces or Berry phases, impose symmetry and sum rules, find the modes, and apply Gonze and Lee's formulas.", "caveats": ["Our DFT code calculated the response to a field and the vibrations at Γ by perturbation theory in r²SCAN0, for the relaxed crystal. The field's k-mesh was a little too coarse. So the response is corrected by two thirds of the change that r²SCAN shows from that mesh to a converged one, since HSE06's electronic permittivity changed by about that share in our tests."]}, "structure": {"cell": {"a": 3.677, "c": 6.034}, "sites": [["Pt", "1a", 0, 0, 0], ["Se", "2d", "1/3", "2/3", 0.2162]], "relaxed_in": "r²SCAN0", "starting_structure": "a measured one from the Crystallography Open Database"}, "values": {"electronic_permittivity": 11.45, "static_permittivity": 12.2, "refractive_index": 3.384, "birefringence": 1.449, "lowest_optical_vibration_at_Γ_in_cm⁻¹": 194, "highest_vibration_at_Γ_without_the_longitudinal_shift_in_cm⁻¹": 248, "highest_vibration_at_Γ_with_the_longitudinal_shift_in_cm⁻¹": 248}, "notes_on_the_results": {"notes": ["Our DFT code calculated the response to a field and the vibrations at Γ by perturbation theory in r²SCAN0, for the relaxed crystal. The field's k-mesh was a little too coarse. So the response is corrected by two thirds of the change that r²SCAN shows from that mesh to a converged one, since HSE06's electronic permittivity changed by about that share in our tests. Uncorrected, its mean is 11.24.", "Electronic permittivity ε∞, with the ions held: 14.42 in the plane of a and b and 5.51 along c, with a mean of 11.45. Well below the gap and above the vibrations, the mean gives a refractive index of 3.384, and the birefringence is 1.449, with the lower index for a field along c.", "Born charges in e, as means over directions: Pt +1.84 (principal values −0.11, +2.82 and +2.82), Se −0.92 (principal values −1.41, −1.41 and +0.06).", "Static permittivity, with the ions free and the cell held: 15.6 in the plane of a and b and 5.52 along c, with a mean of 12.2. Of the 0.77 that the ions add to the mean, 0.77 comes from the vibration at 235 cm⁻¹ (kinetic energy 55% Se and 45% Pt). The polar vibrations' mean frequency, weighted by what each adds and taken over inverse squares, is 235 cm⁻¹.", "Optical vibrations at Γ, without the longitudinal shift, in cm⁻¹: 194 (×2), 217, 235* (×2), 248*. Those marked * are infrared-active. The lowest one's kinetic energy is 100% Se, and the highest one's 55% Se and 45% Pt. With the field that a long polar wave brings, the highest frequency in any direction is 248 cm⁻¹."]}, "run_times": {"this_calculation": ["Our DFT code, r²SCAN0 DFPT Γ-point phonons with their ground state (3 atoms, 375 k-points): 2.3 min on 16 vCPUs (AMD EPYC).", "Our DFT code, r²SCAN0 single point (3 atoms, 144 k-points): 24 s on 16 vCPUs (AMD EPYC).", "Our DFT code, r²SCAN0 DFPT permittivity and Born charges with their ground state (3 atoms, 144 k-points): 78 s on 16 vCPUs (AMD EPYC).", "Our DFT code, r²SCAN0 DFPT permittivity and Born charges with their ground state (3 atoms, 450 k-points): 2.1 min on 32 vCPUs (AMD EPYC).", "Our DFT code, r²SCAN DFPT permittivity and Born charges with their ground state, 3 runs (3 atoms): from 25 s (144 k-points) to 2.8 min (375 k-points, 576-point k-mesh for the field's response in a reduced basis, 2,688-point k-mesh for the sum of the electric susceptibility) on 4 vCPUs (Intel Xeon), summing to 4.2 min.", "Together these used 2.5 vCPU-hours."]}}